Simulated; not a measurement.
{"formula": "Sr2Bi3V3O14", "space_group": "P-1", "property": "orbital make-up of the electronic states", "method": {"name": "r²SCAN, with Löwdin's projections of the states", "program": "our DFT code", "known_error": "In our tests on 61 crystals, our DFT code and VASP agreed within 0.05 eV on a centre and 1 point on a share nine times in ten, but another choice of orbitals often changes a share by 10 to 60% of itself, and typically moves a centre by 0.1 eV, or by 0.3 for an early metal's d and 0.7 for a metal's p."}, "notes": ["Our DFT code projects the states on free atoms' orbitals, made orthogonal by Löwdin's method, and our own script averages over energy, so counts and shares are approximate.", "A shell's centre is the mean energy of the middle 80% of its filled states, over all its element's atoms, and its marks are the means around their 10% and 90% points. Its count includes its share of the bonds, so a formally empty shell has one too.", "What a shell has below the lowest energy that is counted, as in the 2s bands of N, O and F, is left out, so its count can be short.", "Energies are from the valence-band top, and states are counted down to −12 eV, or −17 for Bi 6s. A shell may have gaps between its marks, so its centre is a mean and needn't be a level. Weight in a distant band can pull a mark far out, and the centre too.", "The shares of the highest filled and the lowest empty state are means over any states that are degenerate with them. Those within 0.3 eV can differ, since a flatter band nearby can outweigh that state.", "The rest of the states lies in shells that aren't named, such as most elements' outer s, or in no orbital, as between the atoms. Most metals' empty p shells aren't projected on, so their neighbours' counts and shares take in part of that weight.", "The empty d shell of Sr is projected on for the shares, and not for the counts.", "The d shell of Sr is wide enough to take in part of the neighbours' states, so its weight in the filled states can be too high.", "These states are calculated without spin–orbit coupling, which would split Bi 6p.", "The remaining notes are on the crystal's structure and ground state.", "With spin–orbit coupling a gap in r²SCAN is usually too narrow, so it needn't be nearer the real one than the gap without."], "caution": "The crystal's structure or ground state is in some doubt; see the notes after the results.", "structure": {"cell": {"a": 7.227, "b": 7.112, "c": 14.374, "alpha": 100.13, "beta": 97.17, "gamma": 111.47}, "sites": [["Sr", "2i", 0.2289, 0.1109, 0.4294], ["Sr", "2i", 0.2572, 0.0843, 0.9424], ["Bi", "2i", 0.2059, 0.8451, 0.1691], ["Bi", "2i", 0.294, 0.3665, 0.2034], ["Bi", "2i", 0.2672, 0.6848, 0.6673], ["V", "2i", 0.2258, 0.6267, 0.421], ["V", "2i", 0.2387, 0.1749, 0.6993], ["V", "2i", 0.2736, 0.6115, 0.9263], ["O", "2i", 0.0013, 0.3627, 0.5678], ["O", "2i", 0.0098, 0.1303, 0.7316], ["O", "2i", 0.1194, 0.3742, 0.9401], ["O", "2i", 0.1217, 0.0608, 0.107], ["O", "2i", 0.1613, 0.6798, 0.8352], ["O", "2i", 0.1712, 0.3812, 0.3504], ["O", "2i", 0.1778, 0.0122, 0.5893], ["O", "2i", 0.3412, 0.8096, 0.3652], ["O", "2i", 0.3395, 0.8159, 0.0268], ["O", "2i", 0.4012, 0.1632, 0.2654], ["O", "2i", 0.3858, 0.6715, 0.5333], ["O", "2i", 0.3693, 0.4399, 0.6981], ["O", "2i", 0.3771, 0.1086, 0.7805], ["O", "2i", 0.5043, 0.6114, 0.9088]], "relaxed_in": "r²SCAN", "starting_structure": "a calculated one from the Materials Project"}, "values": {"filled_shells": {"Bi 6s": {"electrons_per_atom": 1.7, "centre_eV": -7.78, "lower_mark_eV": -9.5, "upper_mark_eV": -0.8}, "Bi 6p": {"electrons_per_atom": 1.3, "centre_eV": -3.41, "lower_mark_eV": -4.6, "upper_mark_eV": -1.0}, "V 3d": {"electrons_per_atom": 3.0, "centre_eV": -3.22, "lower_mark_eV": -4.3, "upper_mark_eV": -2.0}, "O 2p": {"electrons_per_atom": 4.9, "centre_eV": -2.22, "lower_mark_eV": -4.1, "upper_mark_eV": -0.8}}, "shares_within_0.3_eV_of_the_valence_band_top_percent": {"O 2p": 73, "Bi 6s": 15, "Bi 6p": 7, "V 3d": 2, "Sr 4d": 1, "the rest": 2}, "shares_within_0.3_eV_of_the_conduction_band_bottom_percent": {"V 3d": 64, "O 2p": 19, "Bi 6p": 12, "Sr 4d": 1, "the rest": 4}, "shares_of_the_highest_filled_state_percent": {"O 2p": 69, "Bi 6s": 17, "Bi 6p": 10, "V 3d": 2, "Sr 4d": 1, "the rest": 2}, "shares_of_the_lowest_empty_state_percent": {"V 3d": 64, "Bi 6p": 16, "O 2p": 16, "Sr 4d": 1, "the rest": 4}}, "ground_state": {"method": "r²SCAN", "program": "our DFT code", "energy_above_hull_meV_per_atom": 3, "magnetic_order": "none"}, "notes_on_the_results": {"notes": ["The remaining notes are on the crystal's structure and ground state.", "The ground state's band edges weren't searched for again with spin–orbit coupling, so its gap with that may be too wide.", "Without spin–orbit coupling, a wide gap in r²SCAN of an oxide of Bi is typically within about 10% of the measured edge of absorption."]}, "run_times": {"this_property": ["Our DFT code, r²SCAN single point with density of states, 2 runs (44 atoms, 48 k-points, 324-point k-mesh for the density of states): 4.2 to 4.6 min each on 16 vCPUs (AMD EPYC).", "Of these, the runs added for the analysis of the shells (methods run: r²SCAN) used 68 vCPU-minutes.", "Of these, the runs added for the analysis of the band edges (methods run: r²SCAN) used 74 vCPU-minutes.", "A calculation may also rest on runs that weren't added for it."]}}